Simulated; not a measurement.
{"formula": "Y2MoSiO8", "space_group": "I-4", "property": "spin–orbit splittings at the band edges", "method": {"name": "r²SCAN with spin–orbit coupling", "program": "dft", "known_error": "In our tests on 11 semiconductors with no atom heavier than tellurium, r²SCAN's split-off energies were typically 5% under the measured ones (in Carrier and Wei, arXiv:cond-mat/0403409), while its gaps are usually too narrow, and its spin splittings have had only one test against measurement (Sakano et al., arXiv:1205.3005)."}, "notes": ["The bands, and so the gap, were made self-consistent with spin–orbit coupling, with no atom moved.", "Coordinates of k are in the reciprocal axes of the conventional cell.", "The remaining notes are on the crystal's structure and ground state.", "The gap in r²SCAN is typically 20 to 30% too narrow, by our tests."], "values": {"r²SCAN_gap_without_the_coupling_eV": 2.65, "r²SCAN_gap_with_the_coupling_eV": 2.65, "valence_top_at": "near k = (0.15, 0.36, 0.96)", "conduction_bottom_at": "zone-boundary point k = (0.5, 0.5, 0)", "valence_spin_splitting_meV": 10, "conduction_spin_splitting_meV": 0, "conduction_spin_splitting_coefficient_α_eV_Å": "under 0.05"}, "structure": {"cell": {"a": 5.032, "c": 11.001}, "sites": [["Y", "2a", 0, 0, 0], ["Y", "2c", 0, 0.5, 0.25], ["Mo", "2b", 0, 0, 0.5], ["Si", "2d", 0, 0.5, 0.75], ["O", "8g", 0.1493, 0.2674, 0.4195], ["O", "8g", 0.1564, 0.7283, 0.8323]], "relaxed_in": "r²SCAN", "starting_structure": "a guess, made by putting other elements into another crystal's structure, and relaxing or resizing it with learned potentials"}, "ground_state": {"method": "r²SCAN", "program": "dft", "energy_above_hull_meV_per_atom": 0, "magnetic_order": "none"}, "notes_on_the_results": {"notes": ["Without the coupling, neither edge is a threefold level that lies clear of the other bands, so no split-off energy is given.", "Spins at the valence edge: the band's two branches lie 9.7 meV apart. The edge is a valley away from the k-points at which time reversal makes them meet, so it has no linear coefficient.", "Spins at the conduction edge: the band's two branches lie within 1 meV of each other. Near the zone-boundary point k = (0.5, 0.5, 0) they have no splitting that is linear in k, or one with a coefficient under 0.05 eV Å. The fit gives about 0.027, which is too small to be resolved here."]}, "run_times": {"this_property": ["r²SCAN+SOC single point with band energies (12 atoms, 75 k-points, with a search for the band edges over many further k-points): 26 s on 16 vCPUs (AMD EPYC)."]}}